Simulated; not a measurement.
{"material": "amorphous SiO₂/largely crystalline HfO₂ with an oxide layer of 50% Al and 50% Mg, at 3.6×10¹⁴ cations/cm²", "family": "thinner and thicker dipole layers between amorphous silica and largely crystalline hafnia", "design": {"dopant": "Mg", "codopant": "Al", "share": 50, "cations": 4}, "added_cations_1e14_per_cm2": {"Al": 1.81, "Mg": 1.81}, "method": "Learned potentials made this structure. NEP89 quenched the two films, and PET-MAD relaxed them, and then, with every mass set to 25 u, melted the middle of the stack at 5000 K, held it at 3200 K for 4.5 ps, cooled it to 1400 K in 9 ps and then to 100 K, and relaxed it. r²SCAN at 500 eV (PAW, Γ point, dipole correction) then relaxed it for up to 12 steps, towards 0.12 eV/Å. Atoms tagged 0 stayed where the potentials put them, and those tagged 2 moved as one body. The undoped stacks' and crystalline oxides' values were calculated beforehand in the DFT code, with the same PAW files. A threshold shift is the vacuum step of a blank, which is the same stack with a layer of HfO₂, less this stack's. The blank's layer has as many cations as this one. What HSE06 adds to the blank is taken from a blank with eight. No cell was tested for whether bonds still join the silica to the hafnia.", "check_against_measurements": "At this dose the method failed its check. With La, Al and Y, mean shifts from the blank were 0.165 V off, where predicting no shift gives 0.166, though the three came out in the measured order. From the stack with no layer, which wasn't the check's zero, they were 0.05 V off. The measured values were interpolated or scaled from other doses, and the other elements and quantities are unchecked at this one. Measured with Al alone, in other stacks: +40 mV for each 10¹⁴/cm² (Suarez-Segovia et al., IEEE Electron Device Letters), and +0.12 V for 0.56 nm of its oxide (Zheng et al., IEEE Transactions on Electron Devices, 2022). Measured with Mg alone, in other stacks: −0.2 V (Ritzenthaler et al., ICICDT 2015) and −0.5 V (Sato et al., VLSI Symposium 2008), both at unknown doses.", "limits": "There is no silicon channel, gate metal or fixed charge, and the layer was put at the interface by hand. The potentials have no explicit long-range electrostatics. PET-MAD's energies favour large dipoles more than r²SCAN's do, so it probably exaggerates differences between layers. The slab's free faces can set its gap. The melt's height is fixed by an assumed volume for each oxide, which the added thickness mostly repeats.", "note": "This is one small glass. Its step scatters from glass to glass by 0.6 to 1.2 V, depending on the layer, so only the mean of many is a prediction. A state's shares are as the DFT code divides it among the atoms, and another division would give other shares.", "zero_of_the_shifts": "The blank only adds HfO₂ to HfO₂, which should shift nothing, yet its vacuum step lies 0.21 ± 0.05 V from that of the stack with no layer, for an unknown cause. So the zero of these shifts is unsure by about that much, and those from the blank were mostly more negative than the measured ones. This layer's mean shift is negative from the blank and positive from the stack with no layer, so the calculation doesn't show which way it moves a threshold.", "threshold_shift_of_all_cells_V": {"mean": -0.054, "standard_error": 0.075, "cells": 126, "mean_from_the_stack_with_no_layer": 0.156}, "r2SCAN": {"vacuum_step_hafnia_less_silica_eV": -1.14, "slab_gap_eV": 3.918, "highest_filled_state_shares": {"O": 0.95, "Si": 0.0, "Hf": 0.05, "Mg": 0.0, "Al": 0.0}, "lowest_empty_state_shares": {"O": 0.35, "Si": 0.0, "Hf": 0.65, "Mg": 0.0, "Al": 0.0}, "threshold_shift_V": -0.562, "largest_force_left_eV_per_angstrom": 0.386, "dopants": {"Al": {"effective_coordination_number": 4.1, "oxygen_bond_angstrom": 1.794, "share_of_its_oxygens_on_Si": 0.62, "share_of_its_oxygens_on_Hf": 0.62}, "Mg": {"effective_coordination_number": 2.79, "oxygen_bond_angstrom": 1.904, "share_of_its_oxygens_on_Si": 1.0, "share_of_its_oxygens_on_Hf": 0.5}}, "Si_O_Si_bridges": 39, "oxygens_on_one_Si": 18, "O_O_bonds": 0}, "structure_from_the_learned_potentials": {"cell_angstrom": [10.5, 10.5, 27.0], "elements": "O Si Si O O Si Si O O Si O O Si O O O O O Si O O O O O O O O O Si O O Si O O O Si Si O O O Si O O O Si O O Si O O Si Si Si O Si O O O O Si O O Si Si Si O Si Si O O O O O O Hf O Hf Hf O O O O Hf Hf O Hf O O O O O O Hf Hf O O Hf Hf O O Hf O O Hf Hf O O O O Hf Hf O O Hf O O Hf O O O O O Hf O O Hf O Hf O Hf O O O O Hf O O O Hf O O O O Hf O Mg Al O O Al O Mg O", "tags": "011101000001011010001111010101010000000011110111101000111001010111011001112211222121221112221211221122122221111211211122121212111222221211221121111111111", "positions_angstrom": [[0.079, 10.281, 7.468], [6.058, 4.146, 11.399], [5.927, 7.857, 16.758], [1.033, 5.006, 11.935], [1.404, 2.57, 7.264], [6.996, 3.585, 8.823], [5.028, 10.358, 6.833], [2.867, 2.865, 5.154], [10.083, 4.404, 7.488], [9.795, 4.608, 5.877], [2.537, 8.238, 8.237], [8.33, 3.01, 9.52], [1.362, 2.436, 5.643], [10.242, 0.759, 13.936], [2.148, 10.428, 11.987], [9.0, 10.304, 5.309], [7.422, 8.533, 16.751], [5.268, 10.115, 8.412], [1.043, 3.939, 8.064], [8.203, 4.44, 5.525], [8.141, 9.396, 8.923], [6.084, 5.792, 11.109], [1.093, 3.667, 9.639], [0.34, 9.136, 9.682], [4.459, 1.349, 6.529], [9.149, 5.175, 13.871], [0.972, 0.906, 5.252], [6.111, 7.721, 9.201], [0.024, 10.211, 5.831], [10.087, 2.837, 11.596], [4.045, 9.175, 6.3], [2.784, 1.256, 12.481], [6.815, 3.069, 7.308], [0.403, 8.743, 5.31], [2.076, 5.134, 7.669], [9.358, 0.05, 8.521], [3.682, 5.298, 7.891], [0.218, 3.483, 5.116], [10.279, 6.094, 5.427], [7.656, 1.917, 5.19], [5.824, 6.205, 9.526], [9.224, 6.339, 11.425], [9.697, 7.319, 18.227], [2.222, 2.631, 11.793], [0.621, 7.326, 6.05], [4.305, 5.571, 9.369], [4.434, 1.399, 12.515], [6.522, 9.325, 9.308], [6.277, 9.877, 10.759], [2.228, 7.192, 5.839], [9.541, 6.267, 14.993], [4.264, 2.882, 6.0], [7.805, 0.562, 6.054], [8.265, 0.832, 7.599], [8.946, 2.09, 10.716], [5.884, 3.145, 10.076], [6.86, 5.2, 8.744], [6.435, 10.212, 6.05], [4.238, 3.925, 7.258], [0.335, 6.408, 11.411], [4.31, 6.599, 7.138], [8.767, 7.66, 14.641], [3.308, 7.849, 6.848], [1.011, 3.532, 11.243], [1.048, 7.941, 8.894], [9.694, 0.92, 9.868], [7.058, 3.302, 5.738], [8.412, 9.001, 15.526], [1.058, 6.708, 9.99], [5.545, 3.432, 5.121], [0.199, 7.421, 7.634], [7.949, 1.425, 11.868], [0.901, 1.838, 16.57], [6.698, 5.619, 13.732], [4.261, 3.883, 20.358], [0.379, 3.886, 21.833], [5.652, 2.103, 17.764], [2.15, 7.159, 14.086], [5.677, 5.638, 19.875], [3.147, 5.633, 20.07], [2.821, 0.382, 21.881], [7.76, 10.207, 14.659], [6.925, 2.132, 21.459], [0.376, 5.637, 17.711], [8.398, 5.634, 20.07], [6.926, 9.132, 21.459], [4.877, 3.999, 12.497], [1.95, 4.328, 17.427], [0.839, 7.584, 12.475], [8.07, 7.382, 21.882], [5.63, 3.886, 21.83], [5.674, 2.136, 19.873], [2.586, 2.372, 17.71], [1.676, 9.131, 21.46], [3.742, 6.691, 13.104], [6.52, 2.551, 14.349], [1.676, 5.632, 21.461], [4.262, 7.383, 20.36], [9.911, 9.488, 16.011], [9.727, 3.886, 18.212], [1.676, 2.132, 21.459], [0.38, 0.386, 21.832], [8.799, 2.774, 15.463], [9.513, 3.883, 20.359], [9.512, 7.385, 20.359], [0.379, 7.388, 21.835], [0.425, 2.137, 19.875], [7.558, 3.952, 11.926], [9.775, 0.328, 18.282], [0.224, 9.016, 17.863], [4.442, 5.28, 16.862], [3.148, 9.132, 20.07], [0.613, 6.374, 15.326], [7.425, 4.418, 15.365], [8.071, 0.382, 21.881], [4.132, 0.826, 18.249], [8.365, 1.424, 13.941], [4.212, 3.701, 18.266], [2.82, 7.38, 21.883], [3.147, 2.135, 20.069], [4.703, 7.347, 17.925], [8.397, 9.134, 20.07], [1.195, 0.326, 15.195], [2.822, 3.882, 21.884], [3.221, 6.64, 15.818], [9.511, 0.384, 20.357], [4.03, 2.196, 16.212], [4.547, 2.596, 14.296], [7.454, 1.5, 17.432], [4.261, 0.384, 20.358], [5.629, 0.387, 21.831], [0.427, 5.638, 19.876], [8.398, 2.134, 20.069], [5.629, 7.386, 21.834], [3.153, 8.453, 16.785], [0.426, 9.136, 19.875], [1.874, 10.025, 17.108], [2.212, 8.971, 14.856], [6.926, 5.632, 21.46], [5.676, 9.136, 19.876], [1.658, 7.431, 17.779], [6.189, 3.914, 16.814], [8.072, 3.882, 21.883], [9.361, 2.099, 17.393], [8.946, 5.516, 16.321], [0.708, 9.4, 11.493], [8.098, 5.526, 12.494], [2.585, 1.47, 14.13], [4.381, 4.54, 14.899], [4.935, 5.538, 13.485], [4.969, 8.927, 16.035], [5.966, 1.077, 11.336], [6.1, 6.329, 16.19]]}, "structure_after_r2SCAN": {"cell_angstrom": [10.5, 10.5, 27.0], "elements": "O Si Si O O Si Si O O Si O O Si O O O O O Si O O O O O O O O O Si O O Si O O O Si Si O O O Si O O O Si O O Si O O Si Si Si O Si O O O O Si O O Si Si Si O Si Si O O O O O O Hf O Hf Hf O O O O Hf Hf O Hf O O O O O O Hf Hf O O Hf Hf O O Hf O O Hf Hf O O O O Hf Hf O O Hf O O Hf O O O O O Hf O O Hf O Hf O Hf O O O O Hf O O O Hf O O O O Hf O Mg Al O O Al O Mg O", "tags": "011101000001011010001111010101010000000011110111101000111001010111011001112211222121221112221211221122122221111211211122121212111222221211221121111111111", "positions_angstrom": [[0.079, 10.281, 7.468], [6.133, 4.291, 11.414], [5.908, 8.623, 16.502], [0.897, 5.158, 11.931], [1.404, 2.57, 7.264], [7.039, 3.686, 8.779], [5.028, 10.358, 6.833], [2.867, 2.865, 5.154], [10.083, 4.404, 7.488], [9.795, 4.608, 5.877], [2.537, 8.238, 8.237], [8.398, 3.158, 9.467], [1.362, 2.436, 5.643], [10.158, 1.71, 14.02], [2.05, 10.691, 12.076], [9.0, 10.304, 5.309], [7.415, 9.278, 16.472], [5.268, 10.115, 8.412], [1.043, 3.939, 8.064], [8.203, 4.44, 5.525], [8.126, 9.451, 8.987], [6.341, 5.902, 10.971], [1.024, 3.74, 9.633], [0.315, 9.205, 9.614], [4.459, 1.349, 6.529], [9.035, 5.974, 13.751], [0.972, 0.906, 5.252], [6.116, 7.767, 9.076], [0.024, 10.211, 5.831], [10.038, 2.938, 11.57], [4.045, 9.175, 6.3], [2.801, 1.518, 12.439], [6.815, 3.069, 7.308], [0.403, 8.743, 5.31], [2.076, 5.134, 7.669], [9.358, 0.05, 8.521], [3.682, 5.298, 7.891], [0.218, 3.483, 5.116], [10.279, 6.094, 5.427], [7.656, 1.917, 5.19], [5.903, 6.249, 9.392], [9.193, 6.54, 11.211], [9.781, 8.173, 18.102], [2.234, 2.858, 11.697], [0.621, 7.326, 6.05], [4.384, 5.585, 9.349], [4.442, 1.616, 12.478], [6.498, 9.348, 9.321], [6.234, 9.752, 10.819], [2.228, 7.192, 5.839], [9.546, 7.094, 14.8], [4.264, 2.882, 6.0], [7.805, 0.562, 6.054], [8.265, 0.832, 7.599], [8.937, 2.177, 10.636], [5.985, 3.379, 10.067], [6.918, 5.288, 8.558], [6.435, 10.212, 6.05], [4.238, 3.925, 7.258], [0.294, 6.589, 11.366], [4.31, 6.599, 7.138], [8.891, 8.523, 14.38], [3.308, 7.849, 6.848], [0.945, 3.696, 11.234], [1.047, 7.981, 8.875], [9.697, 0.972, 9.853], [7.058, 3.302, 5.738], [8.428, 9.813, 15.293], [1.124, 6.797, 9.993], [5.545, 3.432, 5.121], [0.199, 7.421, 7.634], [7.871, 1.634, 11.757], [0.935, 2.697, 16.454], [6.58, 6.21, 13.507], [4.387, 4.766, 20.228], [0.505, 4.768, 21.703], [5.702, 2.928, 17.615], [2.16, 7.856, 13.968], [5.802, 6.52, 19.745], [3.273, 6.515, 19.94], [2.947, 1.264, 21.751], [7.777, 10.976, 14.384], [7.051, 3.015, 21.329], [0.509, 6.517, 17.585], [8.524, 6.516, 19.94], [7.052, 10.014, 21.329], [4.847, 4.39, 12.391], [2.115, 5.236, 17.226], [0.744, 7.84, 12.376], [8.196, 8.264, 21.752], [5.756, 4.768, 21.7], [5.8, 3.018, 19.743], [2.627, 3.171, 17.641], [1.802, 10.013, 21.33], [3.659, 7.227, 12.893], [6.327, 2.843, 14.329], [1.801, 6.514, 21.331], [4.388, 8.266, 20.23], [9.887, 10.301, 15.898], [9.834, 4.769, 18.041], [1.801, 3.015, 21.328], [0.506, 1.268, 21.702], [8.664, 3.688, 15.338], [9.639, 4.766, 20.228], [9.638, 8.267, 20.229], [0.505, 8.27, 21.705], [0.551, 3.019, 19.745], [7.563, 4.173, 12.196], [9.859, 1.222, 18.14], [0.246, 9.892, 17.747], [4.335, 5.96, 16.628], [3.274, 10.014, 19.94], [0.612, 7.069, 15.188], [7.399, 5.417, 15.287], [8.197, 1.264, 21.751], [4.185, 1.657, 18.133], [8.286, 2.329, 13.772], [4.271, 4.507, 18.159], [2.946, 8.262, 21.753], [3.273, 3.017, 19.939], [4.759, 8.218, 17.729], [8.523, 10.016, 19.94], [1.116, 1.104, 15.138], [2.947, 4.765, 21.754], [3.226, 7.415, 15.647], [9.637, 1.266, 20.227], [3.941, 2.995, 16.122], [4.45, 3.13, 14.171], [7.52, 2.356, 17.361], [4.387, 1.266, 20.228], [5.755, 1.27, 21.701], [0.552, 6.52, 19.746], [8.524, 3.017, 19.939], [5.755, 8.269, 21.704], [3.176, 9.275, 16.599], [0.552, 10.019, 19.744], [1.912, 10.853, 16.995], [2.12, 9.674, 14.749], [7.052, 6.514, 21.33], [5.802, 10.019, 19.746], [1.718, 8.273, 17.631], [6.13, 4.687, 16.612], [8.197, 4.764, 21.753], [9.404, 2.998, 17.212], [8.85, 6.51, 16.163], [0.664, 9.664, 11.394], [7.98, 5.954, 12.307], [2.603, 1.96, 14.048], [4.279, 5.151, 14.721], [4.824, 6.04, 13.267], [4.961, 9.674, 15.717], [6.073, 0.751, 11.842], [6.031, 7.082, 15.941]]}, "run_times": ["melt and quench of 2 cells with the learned potential PET-MAD, 64 runs (153 atoms): 1,910 to 5,342 s each on 4 vCPUs (AMD EPYC, Intel Xeon).", "r²SCAN relaxation, 128 runs (153 atoms): 105 to 599 s each on 16 vCPUs (AMD EPYC, Intel Xeon).", "HSE06 single point, 3 runs (153 atoms): 315 to 392 s each on 16 vCPUs (AMD EPYC)."]}